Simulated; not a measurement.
{"formula": "TiCl3", "space_group": "C2/c", "property": "a calculation that gave no result", "of": {"calculation": "the electrons' response", "settings": {"functional": "hse06"}}, "method": {"name": "the electrons' response in HSE06, for the crystal as relaxed in r²SCAN+U+rVV10 (U = 1.4 eV on Ti)", "program": "dft"}, "notes": ["The remaining notes are on the crystal's structure and ground state.", "In our tests on five chlorides and bromides, the gap in r²SCAN with a U was up to 1.5 eV too narrow.", "r²SCAN+U+rVV10 can choose the wrong magnetic order, or give one to a crystal that really has none.", "A U can give moments to a compound with one d electron that really has none, as it does the metal SrVO₃, and VO₂, whose ions really pair."], "caution": "The crystal's structure or ground state is in some doubt; see the notes after the results.", "structure": {"cell": {"a": 6.11, "b": 10.896, "c": 11.623, "beta": 90.52}, "sites": [["Ti", "4e", 0, 0.0054, 0.25], ["Ti", "4e", 0, 0.3287, 0.25], ["Cl", "8f", 0.1484, 0.1672, 0.1302], ["Cl", "8f", 0.1815, 0.156, 0.6311], ["Cl", "8f", 0.1811, 0.5099, 0.6313]], "relaxed_in": "r²SCAN+U+rVV10 (U = 1.4 eV on Ti)", "starting_structure": "a measured one from the Crystallography Open Database"}, "ground_state": {"method": "r²SCAN+U+rVV10", "program": "dft", "energy_above_hull_meV_per_atom": 0, "magnetic_order": "antiferromagnetic"}, "notes_on_the_results": {"notes": ["It was stopped before it finished.", "The remaining notes are on the crystal's structure and ground state.", "In its magnetic order, a distortion shifts atoms by up to 0.01 Å, which is averaged out in the structure that is given."]}, "run_times": {"this_calculation": ["HSE06 single point, unfinished (64 atoms, 4 k-points, spin-polarised): 5.0 h on 16 vCPUs (AMD EPYC)."]}}